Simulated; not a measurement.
{"formula": "Cu5Au2Zn2", "space_group": "C2", "property": "Bader charges", "method": {"name": "r²SCAN, with Bader's analysis of the density", "program": "our DFT code", "known_error": "In our tests on over 100 crystals, our DFT code's and VASP's mean charges of an element differed by 0.01 e in the median, and by about 0.3 e at most, in perchlorates, where our DFT code's match a calculation with all the electrons."}, "notes": ["Sites are numbered by element in the order of the structure's list, and are given only where an element's atoms differ by 0.05 e or more.", "A Bader charge is not an oxidation state: in a salt it's usually smaller, and in an alloy it also counts how the atoms share the space.", "Our own script averages the atoms' charges, and gives any maximum of the density on a bond between two like atoms of a non-metal or metalloid to those atoms.", "Electrons between the atoms, as in an electride, count as an atom's unless the density has a maximum there.", "The values leave out spin–orbit coupling."], "values": {"mean_charges_e": {"Cu": 0.1, "Au": -0.63, "Zn": 0.39}, "charges_of_unlike_sites_e": {"Cu1": 0.13, "Cu2": 0.12, "Cu3": 0.04, "Cu4": 0.02, "Cu5": 0.17, "Au1": -0.76, "Au2": -0.54, "Au3": -0.61, "Zn1": 0.35, "Zn2": 0.42}, "mean_basin_volumes_Å3": {"Cu": 11.9, "Au": 18.7, "Zn": 11.5}}, "structure": {"cell": {"a": 11.805, "b": 4.61, "c": 9.12, "beta": 104.52}, "sites": [["Cu", "4c", 0.061, 0.0111, 0.3803], ["Cu", "4c", 0.1099, 0.5022, 0.2778], ["Cu", "4c", 0.1656, 0.0248, 0.1665], ["Cu", "4c", 0.2239, 0.5, 0.0485], ["Cu", "4c", 0.2275, 0.672, 0.5558], ["Au", "2a", 0, 0.6769, 0], ["Au", "2b", 0, 0.5313, 0.5], ["Au", "4c", 0.1727, 0.1641, 0.6713], ["Zn", "4c", 0.0563, 0.1752, 0.8888], ["Zn", "4c", 0.1169, 0.6727, 0.7804]], "relaxed_in": "r²SCAN", "starting_structure": "a calculated one from the Alexandria database"}, "ground_state": {"method": "r²SCAN", "program": "our DFT code", "energy_above_hull_meV_per_atom": 34, "magnetic_order": "none"}, "run_times": {"this_property": ["Our DFT code, r²SCAN single point with Bader charges (18 atoms, 450 k-points): 2.0 min on 16 vCPUs (Intel Xeon)."]}}